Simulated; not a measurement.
{"formula": "KNaMgCl4", "space_group": "P2_1/m", "property": "band gap", "method": {"name": "HSE06, without phonons or spin–orbit coupling, but for the values that name the coupling", "program": "dft"}, "values": {"band_gap_eV": 6.35, "gap_type": "direct", "valence_top_at": "Γ", "conduction_bottom_at": "Γ", "least_direct_gap_eV": 6.35, "band_gap_with_spin_orbit_eV": 6.34}, "structure": {"cell": {"a": 6.804, "b": 6.919, "c": 8.257, "beta": 106.84}, "sites": [["K", "2e", 0.2395, 0.25, 0.052], ["Na", "2e", 0.214, 0.25, 0.5551], ["Mg", "2e", 0.7546, 0.25, 0.6725], ["Cl", "2e", 0.5323, 0.25, 0.4034], ["Cl", "2e", 0.5636, 0.25, 0.8625], ["Cl", "4f", 0.0059, 0.4985, 0.2746]], "relaxed_in": "r²SCAN+rVV10", "starting_structure": "a calculated one from the Alexandria database"}, "ground_state": {"method": "r²SCAN+rVV10", "program": "dft", "energy_above_hull_meV_per_atom": 81, "band_gap_eV": 5.64, "magnetic_order": "none"}, "notes_on_the_results": {"notes": ["The gap with spin–orbit coupling is HSE06's, less the 0.01 eV that the coupling takes from the gap in r²SCAN on this structure."], "on_the_method": {"known_error": "In our tests on 19 halides to which it gave over 6 eV, HSE06 was 2 eV narrower than the measured gap on average."}}, "run_times": {"this_property": ["HSE06 single point with band energies (14 atoms, 18 k-points, bands at 7 k-points): 20 s on 16 vCPUs (Intel Xeon).", "r²SCAN single point (14 atoms, 24 k-points): 11 s on 4 vCPUs (Intel Xeon).", "r²SCAN single point (14 atoms, 120 k-points): 13 s on 16 vCPUs (Intel Xeon).", "r²SCAN single point with band energies (14 atoms, 24 k-points, bands at 84 k-points): 19 s on 16 vCPUs (Intel Xeon).", "r²SCAN single point with band energies (14 atoms, 24 k-points, bands at 16 k-points): 14 s on 4 vCPUs (Intel Xeon).", "r²SCAN+SOC single point with band energies (14 atoms, 24 k-points, with a search for the band edges over many further k-points): 9 s on 16 vCPUs (AMD EPYC).", "Together these used 18 vCPU-minutes.", "Of these, the runs added for a study of the band edges with spin–orbit coupling (methods run: r²SCAN, r²SCAN+SOC) used 13 vCPU-minutes.", "A calculation may also rest on runs that weren't added for it."]}}